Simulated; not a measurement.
{"formula": "Sc2Te3", "space_group": "P-1", "property": "relaxed structure and formation energy", "method": {"name": "r²SCAN+rVV10", "program": "dft", "known_error": "On compounds with a large volume per atom in our tests, it missed measured formation enthalpies by 0.06 eV per atom and volumes by 1.7% on average. Its competing phases and elements may have used any of our builds. Put on one zero, their energies agreed within 0.13 meV per atom in nine of ten, but about one magnetic run in fifty ended in another state."}, "notes": ["A learned potential took the relaxation's first steps, and DFT finished it. No distortion of lower symmetry was looked for, except any that an order of spins or orbitals brings, so the crystal may be unstable against one.", "The values with spin–orbit coupling rest on a further run, with no atom moved. All the others leave it out.", "The hull is built from a list of measured and predicted phases of these elements, in the same method. Most of those were relaxed by a learned potential and then loosely by DFT, which in a few left the potential's cell as it was.", "In our tests the cohesive energies of 22 transition metals missed by 0.4 eV per atom on average, and a compound carries its elements' errors in proportion.", "A label such as Sc1 counts that element's sites, in the structure's order.", "The formation energy is relative to hcp Sc (ferromagnetic in r²SCAN+rVV10, unlike the real metal; the moments lower that metal by about 40 meV per Sc atom) and trigonal Te.", "The relaxed crystal is itself among the listed phases, one from the Materials Project.", "With spin–orbit coupling a gap in r²SCAN+rVV10 is usually too narrow, so it needn't be nearer the real one than the gap without."], "caution": "Some of these results are doubtful; see the notes after them.", "values": {"formation_energy_eV_per_atom": -1.443, "energy_above_hull_meV_per_atom": 0, "cohesive_energy_eV_per_atom": 4.63, "band_gap_eV": 0.38, "gap_is_direct": false, "least_direct_gap_eV": 0.84, "density_g_per_cm3": 5.27, "volume_Å3_per_atom": 29.77, "magnetic_order": "none", "formation_energy_with_spin_orbit_eV_per_atom": -1.434, "band_gap_with_spin_orbit_eV": 0.08, "least_direct_gap_with_spin_orbit_eV": 0.54, "dimensions_of_bonding": 3, "is_polar": false, "nearest_neighbours_Å": {"Sc–Te": 2.88}, "neighbours": {"Sc1, Sc2 and Sc5": "6 Te at 2.91 to 2.93 Å [ScTe₆ octahedron]", "Sc3": "6 Te (1 at 2.88, 2 at 2.89 and 3 at 2.92 Å) and 1 Sc at 3.54 Å [ScTe₆ octahedron]", "Sc4": "6 Te (3 at 2.90 and 3 at 2.96 Å) and 1 Sc at 3.54 Å [ScTe₆ octahedron, angles 87 to 93°]", "Te1, Te2, Te3, Te4, Te5 and Te6": "4 Sc at 2.88 to 2.96 Å"}, "lowest_mixture_of_other_formulas": [{"formula": "Sc5Te8", "space_group": "C2/m", "share_of_atoms": 0.65, "formation_energy_eV_per_atom": -1.357, "structure_is_from": "Alexandria"}, {"formula": "Sc3Te4", "space_group": "Pbam", "share_of_atoms": 0.35, "formation_energy_eV_per_atom": -1.455, "structure_is_by_analogy": true}], "energy_above_that_mixture_meV_per_atom": -51}, "measured": ["Measured on Sc2Te3 (phase not stated): cohesive energy 4.38 eV per atom (heats of formation).", "Measured on Sc2Te3 (phase not stated): density 5.29 g/cm³.", "Measured on Sc2Te3 (Fddd): volume 29.41 Å³/atom (298 K, diffraction)."], "structure": {"cell": {"a": 7.132, "b": 7.134, "c": 13.719, "alpha": 94.88, "beta": 95.01, "gamma": 120.01}, "sites": [["Sc", "1a", 0, 0, 0], ["Sc", "1h", 0.5, 0.5, 0.5], ["Sc", "2i", 0.0821, 0.7492, 0.2458], ["Sc", "2i", 0.1693, 0.8359, 0.508], ["Sc", "2i", 0.3284, 0.6641, 0], ["Te", "2i", 0.042, 0.3739, 0.1272], ["Te", "2i", 0.1299, 0.1224, 0.3744], ["Te", "2i", 0.206, 0.5338, 0.6255], ["Te", "2i", 0.2926, 0.2917, 0.8751], ["Te", "2i", 0.3761, 0.0423, 0.1249], ["Te", "2i", 0.4507, 0.7869, 0.3745]], "relaxed_in": "r²SCAN+rVV10", "before_relaxation": {"source": "a calculated one from the Materials Project", "space_group": "P-1", "cell": {"a": 7.189, "b": 7.19, "c": 13.848, "alpha": 94.93, "beta": 94.99, "gamma": 119.99}, "sites": [["Sc", "1a", 0, 0, 0], ["Sc", "1h", 0.5, 0.5, 0.5], ["Sc", "2i", 0.0825, 0.7495, 0.2464], ["Sc", "2i", 0.1698, 0.8362, 0.5089], ["Sc", "2i", 0.3294, 0.6646, 0.0001], ["Te", "2i", 0.0415, 0.3758, 0.1257], ["Te", "2i", 0.1311, 0.121, 0.376], ["Te", "2i", 0.2032, 0.5309, 0.6242], ["Te", "2i", 0.2904, 0.2916, 0.8761], ["Te", "2i", 0.3739, 0.0403, 0.1238], ["Te", "2i", 0.449, 0.7863, 0.3759]]}}, "notes_on_the_results": {"notes": ["With a gap as narrow as this crystal's, r²SCAN+rVV10 can put the wrong valley lowest, as it does in Ge.", "Through its 6 Te, each Sc shares a face with 0 to 1 Sc, edges with 3 to 8 Sc, and corners with 2 to 9 Sc (Sc–Te–Sc 131 to 179°).", "Another structure of this formula, a measured one (COD 9008008) in space group Fddd, lies 1 meV per atom above the crystal, which counts as a tie, and has nearly the same volume.", "No moments survive from a start with parallel spins.", "The band gap is indirect, from Γ to the zone-boundary point k = (0.5, 0, −0.5). The least direct gap lies at Γ. Here k is in the reciprocal axes of the conventional cell.", "Its band edges weren't searched for again with spin–orbit coupling, so its gap with that may be too wide.", "In r²SCAN+rVV10, a gap as narrow as this crystal's is often half the real one, or less."]}, "run_times": {"relaxation_and_ground_state": ["The learned potential PET-MAD, first guess at the structure, which DFT may not use (20 atoms): 25 s on 4 vCPUs (AMD EPYC).", "r²SCAN+rVV10 single point, 6 runs (20 atoms): from 6 s (24 k-points, light settings) to 33 s (96 k-points) on 16 vCPUs (AMD EPYC), summing to 1.9 min.", "r²SCAN+rVV10 relaxation (20 atoms, 32 k-points, 5 steps): 24 s on 16 vCPUs (AMD EPYC).", "r²SCAN+rVV10 single point with band energies, 2 runs (20 atoms, 60 k-points): 26 s (bands at 43 k-points) and 44 s (bands at 138 k-points) on 16 vCPUs (AMD EPYC).", "r²SCAN+rVV10+SOC single point with band energies (20 atoms, 24 k-points, bands at 10 k-points): 38 s on 16 vCPUs (AMD EPYC).", "Together these used 67 vCPU-minutes."]}}